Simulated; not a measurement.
{"formula": "NaInTe2", "space_group": "I4/mcm", "property": "the gap in a hybrid made for molecules, with unscreened exchange at long range", "method": {"name": "a long-range corrected hybrid, starting from the crystal as relaxed in r²SCAN+rVV10", "program": "dft", "settings": {"hybrid": "CAM-B3LYP"}, "run_in": "CAM-B3LYP", "as_run": ["The DFT code calculated the crystal as relaxed in r²SCAN+rVV10, with no atom moved, in CAM-B3LYP, which has 19% exact exchange at short range and 65% at long range, with parameters fitted to molecules."], "in_general": "CAM-B3LYP (Yanai et al., 2004) and LC-ωPBE (Vydrov and Scuseria, 2006) lack a crystal's screening. Spin–orbit coupling and zero-point motion are left out. Allowing for those, in our tests CAM-B3LYP's gaps were 1 to 3 eV too wide in semiconductors and main-group oxides, and LC-ωPBE's 4 to 5, reaching 5 and 7 with partly filled d shells. CAM-B3LYP was within about 1 eV in alkali halides and alkaline-earth fluorides. The DFT code gives the levels and the moments. Our own scripts find the band edges, taking levels between the k-mesh's points from a like hybrid of shorter range.", "caveats": ["Spin–orbit coupling, which is left out, may narrow this gap. In our tests on 257 tellurides, pooled over methods from PBE and r²SCAN to hybrids and G₀W₀, it took 0.2 eV off the gap in the median, and up to 0.6."]}, "notes": ["The DFT code calculated the crystal as relaxed in r²SCAN+rVV10, with no atom moved, in CAM-B3LYP, which has 19% exact exchange at short range and 65% at long range, with parameters fitted to molecules."], "values": {"band_gap_by_CAM-B3LYP_in_eV": 3.7}, "structure": {"cell": {"a": 8.279, "c": 7.198}, "sites": [["Na", "4a", 0, 0, 0.25], ["In", "4b", 0, 0.5, 0.25], ["Te", "8h", 0.1855, 0.6855, 0]], "relaxed_in": "r²SCAN+rVV10", "starting_structure": "a measured one from the Crystallography Open Database"}, "notes_on_the_results": {"notes": ["Band gap (CAM-B3LYP): 3.70 eV, indirect, from a point near k = (0.19, 0.19, 0) to the zone-boundary point k = (1, 0, 0). The least direct gap is 3.96 eV, at the zone-boundary point k = (1, 0, 0). Spin–orbit coupling, which is left out, may narrow this gap. In our tests on 257 tellurides, pooled over methods from PBE and r²SCAN to hybrids and G₀W₀, it took 0.2 eV off the gap in the median, and up to 0.6. r²SCAN+rVV10's own gap is 0.96 eV, and its least direct gap is 1.11 eV. Here k is in the reciprocal axes of the conventional cell."]}, "run_times": {"this_calculation": ["CAM-B3LYP single point (8 atoms, 4×4×4 k-mesh): 33 s on 16 vCPUs (AMD EPYC).", "The DFT code, double-range-separated hybrid single point with band energies (8 atoms, 4×4×4 k-mesh, bands at 4 k-points): 65 s on 16 vCPUs (Intel Xeon).", "Together these used 26 vCPU-minutes."]}}